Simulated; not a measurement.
{"material": "amorphous La₄₃Zr₃₈Hf₁₉ oxide", "family": "amorphous high-κ oxides", "design": {"base": "La", "second": "Zr", "second_percent": 38, "third": "Hf", "third_percent": 19, "fourth": null, "fourth_percent": 0, "nitrogen": 0}, "nominal_atomic_percent": {"Hf": 6.82, "La": 15.44, "O": 64.09, "Zr": 13.64}, "method": "The learned potential PET-MAD-S 1.6 cooled 6 melts of about 103 atoms (starting temperature 4000 to 4500 K) at 88 to 99 K/ps, with its pressure corrected to DFT's, to 45% of their starting temperature, and then to 300 K in a few ps. r²SCAN+rVV10 then relaxed each glass's atoms and volume at 0 K. Springs kept the hot anions from pairing. So fast a quench leaves more disorder than a real glass has, and the composition may really crystallise or unmix. VASP then calculated the cells in r²SCAN+rVV10 at one k-point, without spin. A cell counts as relaxed if no force is over 0.15 eV/Å. A learned potential proposes how the ions follow a strain or a field, and directions in which it slides are pinned. That can leave one cell's modulus a fifth too high. The moduli are Voigt's averages, an upper bound. Neighbours are counted within 1.32 times the cation's usual distance to its three nearest anions, and their means are over the cations. The mean bond length averages each kind of bond's median. The formation energy is from the elements' crystals and molecules, whose runs had their own cutoff and k-meshes, with no correction. The electrons' responses are plain r²SCAN's. The spectrum is of independent electrons on a finer mesh, with the empty bands raised by HSE06's shift. Tauc's line is fitted where α is 30,000 to 200,000 per cm, and no gap is given where it ends well below the cells' lowest transitions. The index is at 633 nm, from ε∞ in a finite field, with that spectrum's dispersion.", "check_against_measurements": {"summary": "Against measurements on dense films and bulk glasses of oxides and oxynitrides, this method's mean error, and its root-mean-square error in a change, were: density 1% low and 5% (45 cases); Young's modulus 18% low and 21% (29 cases); index 1% high and 3% (34 cases); dielectric constant κ 3% low and 37% (76 cases); Tauc gap 13% low and 23% (31 cases, and 1 with no value). Over amorphous materials of all sorts, they were 1% high and 2% for 50 bond lengths, and 1% high and 13% for 53 coordination numbers. No formation energy or thermal conductivity was compared.", "properties": {"density": {"bar": "met", "least_change_taken_as_resolved": "12%"}, "Young's modulus": {"bar": "missed, with an error in a change of 21% (23% among films), against a bar of 11% and 64% for predicting no change", "least_change_taken_as_resolved": "26%"}, "refractive index": {"bar": "missed, with an error in a change of 4.1% among films, against a bar of 3.5% and 19% for predicting no change", "least_change_taken_as_resolved": "7%"}, "dielectric constant κ": {"bar": "missed, with an error in a change of 37% (45% among films), against a bar of 15% and 90% for predicting no change", "least_change_taken_as_resolved": "57%"}, "Tauc gap": {"bar": "missed, with an error in a change of 23%, against a bar of 9% and 39% for predicting no change", "least_change_taken_as_resolved": "26%"}, "mean bond length": {"bar": "missed, with an error in a change of 2.7% among films, against a bar of 2% and 22% for predicting no change", "least_change_taken_as_resolved": "4%"}, "mean coordination number": {"bar": "missed, with an error in a change of 13% (15% among films), against a bar of 10% and 69% for predicting no change", "least_change_taken_as_resolved": "17%"}}}, "known_limit": "In the comparison with measurements, five of nine films with much La or Zr had a calculated κ of 1.6 to 1.8 times the measured one, though two of LaLuO₃ had a third too little. So a rise in κ that comes from adding either may not be real.", "density_g_per_cm3": {"mean": 6.477, "standard_error": 0.033, "cells": 6}, "youngs_modulus_gpa": {"mean": 108.882, "standard_error": 4.007, "cells": 6}, "refractive_index": {"mean": 2.096, "standard_error": 0.008, "cells": 4}, "static_dielectric_constant": {"mean": 22.859, "standard_error": 0.647, "cells": 4}, "tauc_gap_ev": {"mean": 5.189, "standard_error": 0.06, "cells": 4}, "mean_coordination": {"mean": 6.527, "standard_error": 0.027, "cells": 6}, "mean_bond_length_angstrom": {"mean": 2.292, "standard_error": 0.006, "cells": 6}, "formation_energy_ev_per_atom": {"mean": -3.722, "standard_error": 0.004, "cells": 6}, "reuss_lower_bound_on_youngs_modulus_gpa": 103.277, "neighbours": {"Hf": {"O": {"number": 6.119, "median_distance_angstrom": 2.099}}, "La": {"O": {"number": 7.167, "median_distance_angstrom": 2.498}}, "O": {"Hf": {"number": 0.649, "median_distance_angstrom": 2.099}, "La": {"number": 1.737, "median_distance_angstrom": 2.498}, "Zr": {"number": 1.273, "median_distance_angstrom": 2.108}}, "Zr": {"O": {"number": 6.0, "median_distance_angstrom": 2.108}}}, "spectrum": {"note": "Near and below the gap it includes the defect states that so fast a quench leaves.", "photon_energy_ev": [4.2, 4.7, 5.2, 5.7, 6.2, 6.7, 7.2, 7.7, 8.2], "epsilon_2": [0.0, 0.0, 0.043, 0.439, 1.539, 3.242, 4.809, 5.279, 5.151]}, "notes_on_the_results": {"remarks": ["Cell 4's response to a field is kept, but is doubtful. ", "HSE06's highest filled and lowest empty levels at Γ, which may be a defect's, lie 4.84, 4.92, 5.18, 5.01 eV apart in the cells. It puts the six levels on each side of the gap 1.11 eV further apart, on average, than r²SCAN does.", "Tauc's line is fitted to the cells' mean r²SCAN spectrum of independent electrons, raised by that much, where α is 30,000 to 200,000 cm⁻¹. α first reaches 10,000 cm⁻¹ at 5.35 eV and 100,000 cm⁻¹ at 5.95 eV.", "The cells' own indices are 2.115, 2.099, 2.093, 2.078, and those cells' mean density is 6.456 g/cm³."]}, "run_times": ["melt and quench on the learned potential PET-MAD-S 1.6 (with VASP's single points, to correct its pressure), 6 runs (103 atoms): 6,460 to 9,721 s each on 4 vCPUs (AMD EPYC).", "r²SCAN+rVV10 relaxation in VASP, 6 runs (103 atoms): 462 to 1,492 s each on 16 vCPUs (AMD EPYC, Intel Xeon).", "r²SCAN response to a field in VASP, 4 runs (103 atoms): 4,055 to 5,670 s each on 16 vCPUs (AMD EPYC, Intel Xeon).", "r²SCAN+rVV10 force constants in VASP, 4 runs (103 atoms): 994 to 3,638 s each on 16 vCPUs (AMD EPYC, Intel Xeon).", "r²SCAN+rVV10 elastic constants in VASP, 6 runs (103 atoms): 1,569 to 6,300 s each on 16 vCPUs (AMD EPYC, Intel Xeon).", "HSE06 levels in VASP, 4 runs (103 atoms): 456 to 866 s each on 16 vCPUs (AMD EPYC, Intel Xeon).", "r²SCAN optical spectrum in VASP, 4 runs (103 atoms): 1,088 to 2,100 s each on 16 vCPUs (AMD EPYC).", "a step, with no result: 3,537 s on 16 vCPUs (Intel Xeon)."]}